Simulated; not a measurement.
{"material": "amorphous SiO₂/largely crystalline HfO₂ with an oxide layer of 75% Zr and 25% Pm", "family": "dipole layers between amorphous silica and largely crystalline hafnia", "design": {"dopant": "Zr", "codopant": "Pm", "share": 25}, "added_cations_1e14_per_cm2": {"Pm": 1.81, "Zr": 5.44}, "method": "Learned potentials made this structure. NEP89 quenched the two films, and PET-MAD relaxed them, and then, with every mass set to 25 u, melted the middle of the stack at 5000 K, held it at 3200 K for 4.5 ps, cooled it to 1400 K in 9 ps and then to 100 K, and relaxed it. r²SCAN in our DFT code at 500 eV (PAW, Γ point, dipole correction) then relaxed it for up to 12 steps, towards 0.12 eV/Å. Atoms tagged 0 stayed where the potentials put them, and those tagged 2 moved as one body. The undoped stacks' and crystalline oxides' values were calculated beforehand in our DFT code, with the same PAW files. A threshold shift is the vacuum step of a blank, which is the same stack with a layer of HfO₂, less this stack's. The learned potential is poor for open 4f shells, so it melted La in place of Pm, and only the DFT relaxation tells the two apart. There Pm is trivalent, with its 4f electrons held in the core, so their levels are left out of the gap.", "check_against_measurements": "This method missed its check: for six elements, differences between mean shifts were 0.32 V off, where 0.25 was allowed and predicting no change gives 0.44. That supports a large change's direction, and not its size. The other quantities are unchecked. No measured shift was compared for Pm. No measured shift was compared for Zr.", "limits": "There is no silicon channel, gate metal or fixed charge, and the layer was put at the interface by hand. The potentials have no explicit long-range electrostatics. PET-MAD's energies favour large dipoles more than r²SCAN's do, so it probably exaggerates differences between layers. The slab's free faces can set its gap. The melt's height is fixed by an assumed volume for each oxide, which the added thickness mostly repeats.", "note": "This is one small glass. Its step scatters from glass to glass by 0.6 to 1.2 V, depending on the layer, so only the mean of many is a prediction. A state's shares are as our DFT code divides it among the atoms, and another division would give other shares.", "caution": "Some of these results are doubtful; see the notes after them.", "zero_of_the_shifts": "The blank only adds HfO₂ to HfO₂, which should shift nothing, yet its vacuum step lies 0.26 ± 0.05 V from that of the stack with no layer, for an unknown cause. So the zero of these shifts is unsure by about that much, and those from the blank were mostly more negative than the measured ones. This layer's mean shift is negative from the blank and positive from the stack with no layer, so the calculation doesn't show which way it moves a threshold.", "threshold_shift_of_all_cells_V": {"mean": -0.224, "standard_error": 0.069, "cells": 126, "mean_from_the_stack_with_no_layer": 0.037}, "r2SCAN": {"vacuum_step_hafnia_less_silica_eV": -2.066, "slab_gap_eV": 3.535, "highest_filled_state_shares": {"Si": 0.03, "O": 0.96, "Hf": 0.0, "Zr": 0.01, "Pm": 0.0}, "lowest_empty_state_shares": {"Si": 0.0, "O": 0.4, "Hf": 0.59, "Zr": 0.0, "Pm": 0.0}, "threshold_shift_V": 0.225, "largest_force_left_eV_per_angstrom": 0.099, "dopants": {"Pm": {"effective_coordination_number": 5.87, "oxygen_bond_angstrom": 2.415, "share_of_its_oxygens_on_Si": 0.25, "share_of_its_oxygens_on_Hf": 0.58}, "Zr": {"effective_coordination_number": 5.58, "oxygen_bond_angstrom": 2.103, "share_of_its_oxygens_on_Si": 0.28, "share_of_its_oxygens_on_Hf": 0.69}}, "Si_O_Si_bridges": 43, "oxygens_on_one_Si": 10, "O_O_bonds": 0}, "structure_from_the_learned_potentials": {"cell_angstrom": [10.5, 10.5, 29.0], "elements": "Si O O O O Si Si O O O Si O Si O O Si Si O Si Si O O O O O O O Si O O Si O O O O O O O Si O Si Si O O Si O Si O O O O Si O O O O Si O O O Si O O Si O O Si O O Si Si Si O O O O Hf O O Hf Hf O O O O O Hf O O O O O Hf O O O Hf O O O O O O Hf O O Hf Hf Hf O O O O O Hf O O Hf Hf Hf O O Hf O O Hf O O O O Hf Hf O O Hf O Hf O Hf Hf O Hf Hf O O O Zr O O O Zr O O O Pm O Pm Zr O O Zr Zr O O Zr O O", "tags": "11111010010010001101010101001101001111001001101010010010000111100101101111211121121112111212112221221111212212122111111222222121212211222212222211111111111111111111111", "positions_angstrom": [[10.321, 3.124, 11.832], [6.601, 5.014, 12.394], [1.522, 0.064, 12.252], [4.387, 6.166, 17.612], [4.921, 0.31, 11.417], [1.683, 9.349, 5.773], [9.08, 7.032, 9.382], [3.358, 4.165, 8.369], [4.925, 0.256, 5.531], [8.358, 8.444, 9.662], [9.61, 0.079, 5.957], [5.833, 0.377, 7.997], [4.191, 1.799, 11.323], [0.012, 7.313, 8.649], [5.95, 8.423, 5.201], [5.747, 9.278, 8.267], [8.502, 2.09, 9.863], [3.317, 1.899, 12.668], [7.364, 8.308, 6.045], [6.73, 3.466, 12.034], [2.105, 6.207, 7.616], [1.374, 3.648, 12.015], [8.967, 1.576, 5.779], [10.174, 1.987, 12.976], [4.511, 8.769, 7.322], [5.551, 8.886, 9.758], [7.072, 8.589, 7.629], [4.584, 9.181, 5.728], [7.135, 9.238, 11.81], [5.28, 2.944, 11.532], [1.116, 0.447, 8.078], [1.813, 3.152, 14.96], [8.209, 4.13, 6.47], [3.106, 8.949, 5.05], [7.569, 7.887, 15.726], [0.667, 6.142, 12.456], [7.57, 3.101, 10.664], [4.659, 8.107, 11.871], [8.014, 2.541, 6.701], [8.266, 6.064, 8.37], [8.308, 4.224, 17.068], [0.682, 6.831, 7.245], [0.907, 7.991, 6.166], [2.115, 8.316, 11.009], [5.564, 9.372, 11.277], [1.533, 2.036, 8.063], [8.502, 9.529, 10.831], [8.243, 2.182, 8.273], [1.557, 5.199, 10.067], [2.145, 10.183, 7.085], [6.48, 2.259, 6.294], [1.093, 9.625, 11.06], [10.131, 0.107, 7.515], [10.202, 5.732, 6.589], [10.017, 2.548, 10.348], [7.892, 6.78, 5.876], [8.597, 5.654, 6.82], [3.987, 2.076, 7.103], [8.492, 9.428, 5.638], [9.157, 6.332, 10.814], [1.733, 5.215, 11.697], [3.677, 6.61, 9.658], [8.289, 0.536, 10.308], [5.31, 1.259, 6.735], [0.48, 10.253, 5.079], [3.514, 1.977, 9.812], [3.064, 2.584, 8.301], [1.172, 10.331, 9.582], [3.126, 5.978, 12.055], [2.675, 5.5, 8.936], [3.394, 7.313, 11.118], [9.561, 5.945, 12.334], [9.441, 3.844, 15.895], [0.017, 0.982, 15.218], [1.892, 9.228, 22.136], [8.459, 1.083, 18.677], [5.389, 9.759, 19.424], [5.434, 4.062, 18.606], [8.89, 9.228, 22.135], [2.233, 7.22, 17.18], [1.888, 4.279, 19.686], [3.642, 8.902, 23.949], [3.186, 2.557, 19.975], [1.664, 8.916, 18.388], [0.267, 10.302, 20.295], [1.887, 1.255, 21.935], [6.747, 1.236, 17.121], [0.104, 5.096, 20.332], [3.749, 4.998, 20.395], [5.391, 3.976, 22.135], [7.168, 2.88, 20.574], [8.892, 3.98, 22.138], [5.3, 5.924, 19.479], [5.046, 1.542, 16.095], [3.64, 1.209, 23.889], [0.14, 6.461, 23.9], [3.642, 10.341, 22.418], [2.5, 0.065, 15.024], [7.141, 6.46, 23.894], [1.892, 3.98, 22.133], [8.299, 7.811, 18.519], [5.536, 1.243, 18.922], [2.065, 3.94, 17.774], [5.253, 2.786, 20.094], [0.144, 3.65, 23.948], [7.177, 9.908, 20.3], [5.39, 7.755, 23.525], [0.14, 10.343, 22.419], [4.325, 10.192, 15.718], [7.14, 3.65, 23.95], [0.563, 2.567, 19.88], [0.14, 8.903, 23.948], [8.888, 1.256, 21.938], [2.326, 5.778, 15.78], [1.003, 4.401, 16.202], [7.198, 5.602, 20.193], [2.138, 6.482, 19.133], [8.967, 2.44, 19.986], [9.005, 6.042, 19.362], [8.89, 7.756, 23.526], [8.892, 6.507, 21.941], [3.642, 6.46, 23.897], [5.39, 2.504, 23.524], [5.388, 1.255, 21.938], [0.14, 1.21, 23.891], [1.909, 1.032, 19.644], [7.139, 8.901, 23.949], [10.165, 7.768, 20.046], [5.388, 6.503, 21.941], [1.853, 0.968, 17.719], [8.891, 2.504, 23.524], [1.89, 7.757, 23.529], [9.609, 9.599, 17.398], [5.531, 7.846, 18.994], [0.141, 5.095, 22.426], [5.392, 9.226, 22.133], [3.642, 5.093, 22.424], [7.142, 1.209, 23.896], [1.556, 8.093, 20.128], [7.141, 5.092, 22.423], [1.89, 6.507, 21.944], [1.891, 2.505, 23.521], [7.142, 10.343, 22.422], [3.641, 3.651, 23.949], [0.769, 8.213, 15.982], [5.539, 6.039, 15.338], [9.012, 9.521, 19.343], [3.7, 8.568, 16.763], [3.503, 10.104, 20.261], [9.998, 9.269, 11.4], [8.797, 2.142, 14.62], [8.843, 6.715, 13.504], [7.847, 0.766, 15.574], [7.902, 5.76, 17.293], [6.575, 6.986, 13.478], [5.904, 9.81, 17.374], [4.504, 4.243, 16.276], [5.695, 7.623, 16.602], [5.358, 8.863, 14.794], [9.376, 4.317, 12.371], [0.897, 10.231, 16.484], [1.685, 1.462, 13.718], [7.376, 2.619, 13.299], [7.126, 3.222, 16.618], [9.277, 7.658, 16.63], [8.952, 3.931, 18.56], [10.493, 6.106, 17.417]]}, "structure_after_r2SCAN": {"cell_angstrom": [10.5, 10.5, 29.0], "elements": "Si O O O O Si Si O O O Si O Si O O Si Si O Si Si O O O O O O O Si O O Si O O O O O O O Si O Si Si O O Si O Si O O O O Si O O O O Si O O O Si O O Si O O Si O O Si Si Si O O O O Hf O O Hf Hf O O O O O Hf O O O O O Hf O O O Hf O O O O O O Hf O O Hf Hf Hf O O O O O Hf O O Hf Hf Hf O O Hf O O Hf O O O O Hf Hf O O Hf O Hf O Hf Hf O Hf Hf O O O Zr O O O Zr O O O Pm O Pm Zr O O Zr Zr O O Zr O O", "tags": "11111010010010001101010101001101001111001001101010010010000111100101101111211121121112111212112221221111212212122111111222222121212211222212222211111111111111111111111", "positions_angstrom": [[10.262, 3.148, 11.834], [6.594, 4.997, 12.261], [1.498, -0.086, 12.174], [4.041, 5.782, 17.283], [4.928, 0.293, 11.433], [1.683, 9.349, 5.773], [9.068, 7.037, 9.387], [3.358, 4.165, 8.369], [4.925, 0.256, 5.531], [8.347, 8.461, 9.61], [9.61, 0.079, 5.957], [5.833, 0.377, 7.997], [4.124, 1.752, 11.3], [0.012, 7.313, 8.649], [5.95, 8.423, 5.201], [5.747, 9.278, 8.267], [8.463, 2.082, 9.853], [3.175, 1.796, 12.585], [7.364, 8.308, 6.045], [6.632, 3.445, 11.923], [2.105, 6.207, 7.616], [1.302, 3.697, 12.027], [8.967, 1.576, 5.779], [10.114, 1.965, 12.922], [4.511, 8.769, 7.322], [5.553, 8.892, 9.758], [7.072, 8.589, 7.629], [4.584, 9.181, 5.728], [7.131, 9.188, 11.806], [5.136, 2.965, 11.537], [1.116, 0.447, 8.078], [2.006, 2.826, 14.927], [8.209, 4.13, 6.47], [3.106, 8.949, 5.05], [7.172, 7.605, 15.517], [0.588, 6.181, 12.445], [7.435, 3.071, 10.552], [4.662, 8.052, 11.83], [8.014, 2.541, 6.701], [8.266, 6.064, 8.37], [8.16, 3.838, 16.714], [0.682, 6.831, 7.245], [0.907, 7.991, 6.166], [2.096, 8.227, 10.909], [5.558, 9.348, 11.281], [1.533, 2.036, 8.063], [8.481, 9.506, 10.808], [8.243, 2.182, 8.273], [1.532, 5.232, 10.056], [2.145, 10.183, 7.085], [6.48, 2.259, 6.294], [1.056, 9.509, 10.976], [10.131, 0.107, 7.515], [10.202, 5.732, 6.589], [9.947, 2.594, 10.345], [7.892, 6.78, 5.876], [8.597, 5.654, 6.82], [3.987, 2.076, 7.103], [8.492, 9.428, 5.638], [9.061, 6.411, 10.874], [1.661, 5.253, 11.69], [3.726, 6.55, 9.658], [8.282, 0.533, 10.34], [5.31, 1.259, 6.735], [0.48, 10.253, 5.079], [3.498, 1.922, 9.779], [3.064, 2.584, 8.301], [1.149, 10.29, 9.554], [3.072, 5.973, 12.06], [2.675, 5.5, 8.936], [3.393, 7.267, 11.09], [9.482, 5.955, 12.379], [9.342, 3.485, 15.6], [-0.223, 0.727, 15.04], [1.584, 8.812, 21.801], [8.158, 0.69, 18.335], [5.089, 9.375, 19.1], [5.163, 3.656, 18.181], [8.582, 8.812, 21.799], [1.915, 6.844, 16.873], [1.597, 3.89, 19.405], [3.334, 8.486, 23.614], [2.891, 2.15, 19.677], [1.305, 8.523, 18.05], [-0.04, 9.899, 19.959], [1.58, 0.84, 21.599], [6.469, 0.88, 16.804], [-0.191, 4.713, 20.007], [3.499, 4.563, 20.054], [5.083, 3.56, 21.8], [6.867, 2.504, 20.245], [8.584, 3.564, 21.803], [4.997, 5.522, 19.099], [4.767, 1.277, 15.825], [3.333, 0.793, 23.554], [-0.168, 6.045, 23.564], [3.335, 9.925, 22.083], [2.223, -0.265, 14.817], [6.833, 6.044, 23.559], [1.584, 3.564, 21.798], [8.028, 7.382, 18.148], [5.256, 0.855, 18.621], [1.867, 3.627, 17.511], [4.95, 2.429, 19.723], [-0.164, 3.234, 23.613], [6.885, 9.481, 19.954], [5.083, 7.34, 23.19], [-0.168, 9.927, 22.084], [4.055, 9.887, 15.461], [6.832, 3.234, 23.615], [0.26, 2.183, 19.556], [-0.168, 8.488, 23.613], [8.581, 0.84, 21.603], [2.105, 5.425, 15.441], [0.837, 4.036, 15.923], [6.895, 5.222, 19.821], [1.884, 6.127, 18.855], [8.658, 2.036, 19.65], [8.718, 5.672, 19.018], [8.582, 7.34, 23.19], [8.584, 6.091, 21.605], [3.334, 6.044, 23.562], [5.082, 2.088, 23.189], [5.081, 0.839, 21.603], [-0.167, 0.794, 23.556], [1.601, 0.644, 19.336], [6.831, 8.485, 23.614], [9.859, 7.376, 19.734], [5.081, 6.087, 21.606], [1.594, 0.573, 17.423], [8.583, 2.089, 23.189], [1.582, 7.341, 23.193], [9.299, 9.156, 17.001], [5.248, 7.457, 18.64], [-0.166, 4.679, 22.09], [5.084, 8.81, 21.797], [3.334, 4.678, 22.088], [6.834, 0.793, 23.56], [1.249, 7.726, 19.804], [6.834, 4.676, 22.088], [1.582, 6.091, 21.608], [1.583, 2.089, 23.185], [6.834, 9.927, 22.086], [3.333, 3.235, 23.613], [0.516, 7.842, 15.607], [5.232, 5.735, 14.999], [8.718, 9.085, 18.94], [3.366, 8.223, 16.448], [3.181, 9.669, 19.927], [9.971, 9.19, 11.367], [8.532, 1.79, 14.463], [8.778, 6.623, 13.654], [7.515, 0.327, 15.243], [7.748, 5.372, 16.85], [6.431, 6.878, 13.386], [5.552, 9.469, 17.063], [4.117, 3.915, 15.898], [5.301, 7.273, 16.318], [5.046, 8.584, 14.484], [9.308, 4.33, 12.362], [0.622, 9.829, 16.192], [1.549, 1.258, 13.621], [7.26, 2.51, 13.123], [7.074, 2.769, 16.187], [9.002, 7.219, 16.131], [8.68, 3.551, 18.245], [10.325, 5.759, 17.057]]}, "notes_on_the_results": {"known_limit": "Where our DFT code holds a lanthanide's 4f shell in the core, it uses pslibrary's PAW files with an added f projector. That projector was set by agreement with VASP, so a repeat in VASP isn't wholly independent. "}, "run_times": ["melt and quench of 2 cells with the learned potential PET-MAD, 64 runs (167 atoms): 2,367 to 5,759 s each on 4 vCPUs (AMD EPYC, Intel Xeon).", "r²SCAN relaxation in our DFT code, 127 runs (167 atoms): 127 to 958 s each on 16 vCPUs (AMD EPYC, Intel Xeon).", "HSE06 single point in our DFT code, 4 runs (167 atoms): 510 to 1,216 s each on 16 vCPUs (AMD EPYC, Intel Xeon)."]}